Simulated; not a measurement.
{"formula": "Cu2AgAu9", "space_group": "P4/mmm", "property": "plasma frequency and Fermi velocity", "method": {"name": "r²SCAN", "program": "The DFT code and BoltzTraP2 26.3.1", "known_error": "In our tests on 28 metals, its plasma frequencies missed the measured ones by 13% in the median and were mostly too high, most of all in the magnets Fe and FeSn, at 1.7 and 2.6 times the measured."}, "notes": ["BoltzTraP2 interpolated the bands from 1683 irreducible k-points. The sums over the Fermi surface are at 300 K, without spin–orbit coupling. The plasma frequency is Drude's, unscreened. All electrons are taken to have one mean free path λ, which isn't calculated. Correlations that make electrons heavier are left out."], "structure": {"cell": {"a": 4.046, "c": 12.135}, "sites": [["Cu", "2g", 0, 0, 0.3365], ["Ag", "1a", 0, 0, 0], ["Au", "1c", 0.5, 0.5, 0], ["Au", "2e", 0, 0.5, 0.5], ["Au", "2h", 0.5, 0.5, 0.3372], ["Au", "4i", 0, 0.5, 0.1744]], "relaxed_in": "r²SCAN", "starting_structure": "a calculated one from the Alexandria database"}, "values": {"plasma_frequency_eV": 7.42, "rms_fermi_velocity_1e5_m_per_s": 11.2, "resistivity_times_mean_free_path_1e-16_ohm_m2": 10.6, "lowest_plasma_frequency_eV": 7.41, "highest_plasma_frequency_eV": 7.45, "resistivity_times_mean_free_path_along_best_axis_1e-16_ohm_m2": 10.4, "resistivity_times_mean_free_path_along_worst_axis_1e-16_ohm_m2": 10.7}, "ground_state": {"method": "r²SCAN", "program": "dft", "energy_above_hull_meV_per_atom": 14, "magnetic_order": "none"}, "notes_on_the_results": {"notes": ["The plasma frequency is 7.41 eV in the ab plane and 7.45 along c, with a root mean square of 7.42. On their own k-mesh, these sums have 0.28 states per eV and atom at the Fermi level.", "The resistivity times λ is 10.7 × 10⁻¹⁶ Ω m² in the ab plane and 10.4 along c, with a harmonic mean of 10.6."]}, "run_times": {"this_property": ["r²SCAN single point with band energies (12 atoms, 256 k-points, bands at 50 k-points): 38 s on 4 vCPUs (Intel Xeon).", "r²SCAN single point with band energies, 10 runs (12 atoms, 256 k-points): from 11 s (bands at 115 k-points) to 43 s (bands at 561 k-points) on 16 vCPUs, summing to 4.4 min.", "BoltzTraP2, band interpolation and Boltzmann transport, 5 runs (12 atoms, 9 bands): from 21 s (115 irreducible k-points) to 46 s (1,683 irreducible k-points) on 4 vCPUs (AMD EPYC), summing to 2.4 min.", "Together these used 83 vCPU-minutes."]}}